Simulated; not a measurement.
{"film": "amorphous InGaZnO₄ of low density (5.24 g/cm³)", "defect": "an oxygen vacancy", "series": "Oxygen vacancies in amorphous InGaZnO₄ of low density (5.24 g/cm³), from site to site", "method": "Plane-wave PAW DFT in our DFT code, at the one k-point (¼, ¼, ¼) and at the film's own fixed lattice. r²SCAN found the structures, with the middle of a smooth cutoff at 330 eV in the searches and then at 540 eV. HSE06, DD-PBE0 and HISS are single points at those structures, at 510 eV. DD-PBE0 has 1/ε∞ = 0.307 of exact exchange, by the film's calculated ε∞, and HISS is a double range-separated hybrid. An even number of electrons was relaxed without spin, and then tested for a lower magnetic state in r²SCAN, but in the hybrids only at saddles with a narrow gap. \"HSE06, relaxed\" is no single point, but has each structure converged again in HSE06. At each charge DFT relaxed starting structures about the site, and for a full shell that stayed there a learned potential proposed more. The lowest form at the site was taken, which needn't be the lowest in the cell. Where hops were searched, it then settled, step by step, into any lower minimum that it reaches with its electrons kept, either over less than 0.2 eV or, if that minimum is no hop away, by a way no higher than its lowest hop. Values are for the settled form unless they say otherwise. A vacancy lies at that O site of the perfect film which is left over when all O are matched to those by the least movement, so it can move while trapped electrons stay on some of the same metals. An ionised one often settles at another site, and its main level then includes that move. Annealing, which wasn't done, would let an ionised one find lower sites and the glass close up further about it, and so raise its levels. A formation energy has the Fermi level at the conduction edge, counts O from ½O₂ and H from ½H₂ at rest, and has Kumagai and Oba's correction for a charge's images. A level (q/q′) is the Fermi level at which those charges tie. Levels are counted from the same method's conduction edge in the perfect cell, with its atoms at rest, so a negative one is in the gap and a positive one in the band. That edge is at Γ, from a 2×2×2 mesh. Electrons that spread over more than a quarter of the atoms are the band's, and give no value. Atoms' shares and charges, lengths and harmonic wavenumbers are r²SCAN's. A free energy adds the ideal gas and three modes for each atom that comes or goes, and no other change in the film's vibrations or edges. To see whether the glass itself had relaxed, each full shell's form was undone, with any missing O put back in the best of up to 25 holes. A form one hop away wasn't, and may include such a gain. It's the end of one of the lowest few hops, and others may end lower. In, Ga and Zn count as bonded to O within 2.65, 2.35 and 2.5 Å, and to H within 2.45, 2.2 and 2.25. A bond to O is broken or made if it passes that by 0.15 Å on both sides. Coordinates are in Å from the O, the vacant site, the H or the middle of two H.", "film's_making": "The film is modelled by 8 cubic, periodic and stoichiometric cells of 168 atoms, with no surface and no hydrogen of their own. A learned potential cooled each from a melt, at 10 K/ps from 1,900 to 700 K, in a swollen box that it then released, which left it less dense, with wider voids. r²SCAN relaxed the cells to zero pressure, though a cube keeps a shear stress of about 1 GPa, and aged them: it put a vacancy (neutral, and +2) or a proton at each O, or a hydride beside each metal atom, relaxed, undid that and relaxed again, and kept any form that was over 0.04 eV lower with no O–O or metal–metal bond. A wider search can still find lower ones. A sputtered or ALD film isn't made so, and its structure may differ.", "known_errors": "At 34 sites r²SCAN's search was repeated with twice the effort and another seed. Of their 60 forms, 49 kept their energy within 0.05 eV. Seven came out lower, by up to 0.4 eV (about 30% of r²SCAN's gap), and four higher, by up to 0.75. Forms in five compositions were relaxed again in cells eight times as large, in r²SCAN at the lower cutoff and with no new search. Some bare vacancies then gave their electrons to the band, and fell by 0.4 to 1.5 eV (30% of r²SCAN's gap or more), so the small cell can hold forms that a film wouldn't. They were all three neutral ones whose filled level lay within 0.3 eV of the conduction edge, three of 13 from there to 0.7, and seven of nine at +1 within 0.6, but none of 13 deeper forms. With electrons kept at the defect, 39 levels moved by 0.05 eV (root mean square; 4% of that gap), and 81 formation energies by 0.06, but 20 others, in which more than five atoms move over 0.5 Å, by 0.18 (15%). At the same structures, 16 r²SCAN levels differed in VASP by 0.04 eV, and 40 formation energies by 0.07 (root mean squares; 3 and 5% of the gap). From each method's conduction edge, 29 levels lay on average 0.57 eV higher in r²SCAN than in the RPA with G₀W₀'s edge, and 0.40 higher in HSE06 (19 and 14% of G₀W₀'s gap). DD-PBE0's and HISS's differed from the RPA's by 2 and 5% of it (root mean squares), though their gaps are 17% wider. Where the ionised vacancy barely stays at its site, how far it settles depends on the search. ", "lab_check": "We found no measured thermodynamic level or formation energy of this defect in an amorphous film, so those and their trends with composition are unchecked. In crystalline ZnO, each method makes the vacancy deep, with no stable +1 charge, as is observed. Its filled level's depth there was 32% (1.0 eV) less than its absorption peak's energy in HSE06, which misses our bar of 0.8 eV, and 9 to 11% less in DD-PBE0 and HISS. With no bar set, 53 neutral vacancies' filled levels in amorphous InGaZnO₄ were compared with the mean optical depths of states in two sorts of transistor, which were put down to vacancies only by comparison with DFT. On average HSE06's were 17 and 31% too shallow, DD-PBE0's 36 and 13% too deep, and HISS's within 15%. HSE06's gap of amorphous InGaZnO₄ is 21% under measured ones, and DD-PBE0's and HISS's are 8 to 9% over.", "cell": {"atoms": "In24 Ga24 Zn24 O96", "side_Å": 13.19, "film's_density_g/cm³": 5.24}, "site": "cell 5, site 109 (Ga2Zn), an O that was chosen at random, apart from its cell's others, but its defect then led to a lower form of the cell, in which it needn't be a typical one", "that_O_in_the_perfect_film": {"its_metals_(and_how_many_O_each_has)": "Ga at 1.79 Å (4 O), Ga at 1.85 Å (4 O), Zn at 1.99 Å (4 O)", "Bader_charge_e": -1.31, "electron's_potential_energy_over_the_mean_at_O_eV": -0.42, "atoms_within_3.5_Å_xyz": "O 0.00 0.00 0.00; Ga -0.29 1.51 -0.92; Ga 1.62 -0.89 -0.03; Zn -1.09 -1.66 -0.12; O 0.77 -2.48 0.51; O 2.08 -0.95 -1.82; O -0.23 3.03 0.17; O 2.79 -0.13 1.22; O 0.87 1.84 -2.30; Zn -0.76 2.32 1.97; O -1.93 1.93 -1.56; O -2.43 1.52 1.43; O -2.93 -1.36 0.17; O -0.99 -2.63 -1.84"}, "cell's_gap_eV": {"r²SCAN": 1.56, "HSE06": 2.67, "DD-PBE0": 3.92, "HISS": 3.6, "HSE06, relaxed": 2.7}, "calculated_static_permittivity_in_the_correction": 10.0, "charges": [{"charge": "+2", "starting_structures": "27, of which 4 went to another place or bonding", "film's_change": {"furthest_move": "O by 1.33 Å", "move_over_0.5_Å": "8 O, 1 Zn, 3 Ga and 2 In", "bonds_broken": "5 In–O, 1 Ga–O and 2 Zn–O", "bonds_made": "3 In–O, 4 Ga–O and 3 Zn–O"}, "atoms_within_3.5_Å_xyz": "O -1.52 0.84 0.75; Ga -0.96 1.89 -0.75; Zn -0.92 -2.07 -0.27; O 0.86 -2.17 0.56; Ga 2.27 -1.22 -0.19; O 0.29 1.72 -2.16; O 1.82 -0.96 -1.93; Zn -0.62 2.16 2.02; O 2.93 -0.06 1.17; O -0.32 3.16 0.38; Ga -3.17 -0.04 0.73; O -2.75 -1.75 0.18; O -1.18 -2.37 -2.16; Zn 1.80 0.68 -2.87", "formation_energy_eV": {"r²SCAN": 4.23, "HSE06": 4.61, "DD-PBE0": 5.81, "HISS": 5.98}, "of_which_the_images'_correction_in_r²SCAN_eV": 0.27, "a_lower_form_one_hop_away": {"hop": "the vacancy moves", "barrier_in_r²SCAN_eV": 0.56, "formation_energy_eV": {"r²SCAN": 3.68, "HSE06": 3.96, "DD-PBE0": 5.11, "HISS": 5.13, "HSE06, relaxed": 4.02}}}, {"charge": "+1", "starting_structures": "4, of which 1 gave electrons to the conduction band and 1 trapped their charge elsewhere in the film", "trapped_electrons": {"of_the_highest_filled_level": "Ga with 3 O has 21% (and gains 0.43 e), Ga with 3 O has 17% (and gains 0.35 e)", "closest_of_those_metals": "Ga–Ga at 2.77 Å, against 3.20 in the perfect film"}, "film's_change": {"furthest_move": "O by 1.94 Å", "move_over_0.5_Å": "1 O and 1 Zn", "bonds_broken": "1 Zn–O", "bonds_made": "2 Zn–O"}, "trapped_electrons'_Kohn–Sham_level_eV": {"r²SCAN": -1.54, "HSE06": -2.31, "DD-PBE0": -3.48, "HISS": -3.06, "HSE06, relaxed": -2.24}, "formation_energy_eV": {"r²SCAN": 4.64, "HSE06": 4.8, "DD-PBE0": 5.44, "HISS": 5.61, "HSE06, relaxed": 4.83}, "of_which_the_images'_correction_in_r²SCAN_eV": 0.15}, {"charge": "0", "starting_structures": "31, of which 5 gave electrons to the conduction band", "trapped_electrons": {"of_the_highest_filled_level": "Ga with 3 O has 17% (and gains 0.60 e), Ga with 3 O has 17% (and gains 0.60 e)", "closest_of_those_metals": "Ga–Ga at 2.44 Å, against 3.20 in the perfect film"}, "film's_change": {"furthest_move": "O by 1.87 Å", "move_over_0.5_Å": "1 O and 1 Zn", "bonds_broken": "1 Zn–O", "bonds_made": "1 In–O and 2 Zn–O"}, "atoms_within_3.5_Å_xyz": "Ga 0.01 1.14 -0.91; Ga 1.51 -0.57 -0.02; Zn -1.20 -1.49 -0.27; O -1.41 0.14 -1.61; O 0.65 -2.20 0.55; O -0.30 2.81 -0.03; O 2.10 -0.92 -1.80; O -2.36 1.33 1.43; Zn -0.78 2.27 1.92; O 2.82 -0.10 1.26; O 0.74 1.81 -2.48; O -0.93 -2.72 -1.77; O -3.03 -1.51 0.25", "trapped_electrons'_Kohn–Sham_level_eV": {"r²SCAN": -1.26, "HSE06": -1.99, "DD-PBE0": -3.12, "HISS": -2.63, "HSE06, relaxed": -2.03}, "formation_energy_eV": {"r²SCAN": 3.64, "HSE06": 3.46, "DD-PBE0": 3.56, "HISS": 3.83, "HSE06, relaxed": 3.45}}], "level_(+2/0)_from_the_conduction_edge_eV": {"r²SCAN": -0.29, "HSE06": -0.57, "DD-PBE0": -1.12, "HISS": -1.08}, "that_level_with_the_lower_forms_one_hop_away_eV": {"r²SCAN": -0.02, "HSE06": -0.25, "DD-PBE0": -0.77, "HISS": -0.65, "HSE06, relaxed": -0.28}, "stable_charge_at_the_conduction_edge,_before_any_hop": {"r²SCAN": "0", "HSE06": "0", "DD-PBE0": "0", "HISS": "0"}, "those_methods_agree_on_it": true, "levels_with_every_charge_at_the_chosen_site_eV": {"(+2/+1)": {"r²SCAN": 0.42, "HSE06": 0.2, "DD-PBE0": -0.37, "HISS": -0.37}, "(+1/0)": {"r²SCAN": -1.01, "HSE06": -1.34, "DD-PBE0": -1.88, "HISS": -1.78, "HSE06, relaxed": -1.38}}, "correlation_energy_U_there,_the_second_electron's_level_less_the_first's_eV": {"r²SCAN": -1.42, "HSE06": -1.54, "DD-PBE0": -1.52, "HISS": -1.41}, "notes": ["Adding this defect and undoing it lowered the cell by 0.32 eV in r²SCAN, so the search began again from the lower cell, in which the chosen O may have moved, and all values are counted from that.", "At charge +2, relaxing in HSE06 led to another structure, with a move of 0.7 Å, so that has no value.", "At charge +2, the film doesn't go back once the defect is undone, but in r²SCAN stays 0.27 eV over where it began.", "At charge +1, the program warns of unconfirmed_state in r²SCAN."], "note_on_the_runs": "A run of rough relaxations has up to four, with the time of all and the steps of the longest.", "run_times": ["rough r²SCAN relaxations of a search, in our DFT code, 101 runs (167 to 168 atoms): 41 to 846 s each on 8 vCPUs (AMD EPYC, Intel Xeon).", "relaxations with a learned potential, and not DFT, 6 runs (167 atoms): 3 to 6 s each on one shared H100.", "r²SCAN relaxation and single point, in our DFT code, 8 runs (167 to 168 atoms): 262 to 1,301 s each on 8 vCPUs (AMD EPYC).", "single points in HSE06, DD-PBE0, HISS, with the search for lower states, in our DFT code, 4 runs (167 to 168 atoms): 38 to 146 s each on one H200.", "HSE06 relaxation and single point, in our DFT code, 4 runs (167 to 168 atoms): 20 to 59 s each on one H200.", "rough r²SCAN relaxations of a search, in our DFT code, 2 runs (167 atoms): 210 to 426 s each on 4 vCPUs (AMD EPYC, Intel Xeon).", "the molecule O₂ in each method, in our DFT code (2 atoms): 46 s on one H200.", "r²SCAN force constants by finite differences, in our DFT code (168 atoms): 289 s on 8 vCPUs (AMD EPYC).", "single points in r²SCAN, HSE06, DD-PBE0, HISS, with the search for lower states, in our DFT code (168 atoms): 121 s on one H200.", "single points in HSE06, with the search for lower states, in our DFT code (168 atoms): 38 s on one H200."]}